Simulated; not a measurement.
{"formula": "Ba2CaWO6", "space_group": "I4/m", "property": "point defect", "of": {"defect": "Ca on W's site"}, "method": {"name": "HSE06 supercell at one k-point, with the atoms held where r²SCAN left them after a search in PBEsol, and corrected for its size", "program": "VASP 6.6.1, with our DFT code for the band gap and the permittivities, and pydefect 0.10.1 for the correction", "known_error": "This sort of defect wasn't checked systematically, but donors' levels deeper than 0.1 eV were 0.3 eV from measured ones on average, and anion vacancies' 0.5 eV."}, "notes": ["Charges from +2 to −4 were calculated, in a supercell of 60 atoms whose images lie 10.3 Å apart. There, at one mean-value k-point, away from Γ, VASP relaxed 32 defect structures with PBEsol, and then, with r²SCAN, the best at each charge that the defect held. A relaxation stops, often at its first step in the second functional, once it is predicted to gain under 4 meV more in the first or 8 meV in the second, and that gain is counted. One that runs out of steps may have up to 50 meV left. The size correction (after Kumagai and Oba) uses a static permittivity of 24 to 27 by axis.", "Each charge's spin was chosen at a k-point that splits degenerate levels, and in PBEsol unless another came close there, so a higher one may be the true one. This Ca has no valence electron left to give once the defect's charge is −4, so at −2 the further holes are on the host's atoms. Only the nearest neighbours are listed, so longer bonds may be left out.", "In such a compound of W, HSE06's gap may be too wide as well as too narrow, and the levels' depths err with it.", "The remaining notes are on the crystal's structure and ground state.", "In a wide-gap oxide of Ti, V, Nb, Ta, Mo or W, the gap in r²SCAN is typically 0 to 15% below the measured edge of absorption, by our tests."], "caution": "Some of these results are doubtful; see the notes after them.", "structure": {"cell": {"a": 5.928, "c": 8.44}, "sites": [["Ba", "4d", 0, 0.5, 0.25], ["Ca", "2a", 0, 0, 0], ["W", "2b", 0, 0, 0.5], ["O", "4e", 0, 0, 0.2716], ["O", "8h", 0.2442, 0.2998, 0]], "relaxed_in": "r²SCAN", "starting_structure": "a measured one from the Crystallography Open Database"}, "values": {"host_band_gap_eV": 4.33, "stable_charges": null, "transition_levels": [{"charges": "-1/-2", "above_valence_band_eV": 1.57, "below_conduction_band_eV": 2.75}, {"charges": "-2/-4", "above_valence_band_eV": 2.33, "below_conduction_band_eV": 1.99}]}, "ground_state": {"method": "r²SCAN", "program": "our DFT code", "energy_above_hull_meV_per_atom": 0, "magnetic_order": "none"}, "notes_on_the_results": {"notes": ["VASP then ran HSE06 on seven of the defect's structures and on the perfect cell, with the atoms held. Those are the states that were stable in r²SCAN or might become so, and the hybrid hasn't tested any other charge. The valence-band top is the perfect cell's highest level, moved by r²SCAN's step from its k-point to the true top, and the gap of 4.3 eV is HSE06's by our DFT code. These values leave out spin–orbit coupling, which narrows the ground state's gap by 0.02 eV.", "The study in r²SCAN has these doubts. At a charge of +1, but for the move of the valence-band top to HSE06's, holes are bound hardly more deeply than in the perfect crystal, if at all, and may lie on the host. So that charge isn't counted. Whether a charge more positive than 0 is stable isn't known, since that turns on an energy that this method can't give. The hybrid ran only on its structures, so a level beside a charge of +1 isn't settled here either.", "A charge of +1 isn't counted, since its last carriers may belong to the host, and stay near the defect only in so small a cell. But it may be a real state of the defect.", "At a charge of 0 it was run only without spin, between two states that have spin. So a lower state there may have been missed, and the level that skips it isn't settled.", "As the Fermi level rises through the gap, the defect's charge seems to go from +1 to −1, then −2, then −4. (+1/−1) isn't settled, and came out 1.12 eV above the valence-band top and 3.20 eV below the conduction-band bottom. It takes more than one electron at once (negative U), and there the charge 0 lies 0.87 eV higher. (−1/−2) lies 1.57 eV above the valence-band top and 2.75 eV below the conduction-band bottom. (−2/−4) lies 2.33 eV above the valence-band top and 1.99 eV below the conduction-band bottom. It takes more than one electron at once (negative U), and there the charge −3 lies 0.35 eV higher.", "Counting from the valence-band top, the study from r²SCAN's energies, in the same gap, has (+1/0) at 0.77 eV; (0/−1) at 0.90 eV; (−1/−2) at 1.86 eV; (−2/−4) at 2.26 eV. Not all of that study's levels are settled.", "At a charge of −4, it has 6 O at 2.20 to 2.23 Å, where W had 6 O at 1.93 Å. At a charge of −2, it has 6 O at 2.15 to 2.27 Å, where W had 6 O at 1.93 Å, and 2 O atoms have moved 0.8 to 1.1 Å off their sites, and two O have formed a bond of 1.50 Å. At a charge of −1, with one unpaired electron and 73% of the atoms' spin on two O, it has 6 O at 2.14 to 2.24 Å, where W had 6 O at 1.93 Å, and one O atom has moved 1.2 Å off its site, and two O have formed a bond of 1.49 Å. At a charge of +1, with three unpaired electrons and 80% of the atoms' spin on six O, it has 6 O at 2.12 to 2.28 Å, where W had 6 O at 1.93 Å, and one O atom has moved 1.3 Å off its site, and two O have formed a bond of 1.40 Å.", "At a charge of +1, HSE06 leaves a force of 1.2 eV/Å, net of any in the perfect cell, on an atom, so that state might gain up to some tenths of an eV by relaxing."]}, "run_times": {"this_property": ["Our DFT code, HSE06 single point with band energies (10 atoms, 4×4×4 k-mesh, bands at 1 k-point): 28 s on 16 vCPUs (AMD EPYC).", "Our DFT code, r²SCAN single point with band energies (10 atoms, 5×5×5 k-mesh, bands at 4 k-points): 5 s on 4 vCPUs (AMD EPYC).", "Our DFT code, r²SCAN DFPT Γ-point phonons, permittivity and Born charges with their ground state (10 atoms, 4×4×4 k-mesh, further k-points of its own for the field's response): 15 s on 16 vCPUs (AMD EPYC).", "pydefect, finite-size charge corrections, 47 runs: 1 to 4 s each on 4 vCPUs, summing to 1.8 min.", "Its runs, timed or not, include those on the perfect crystal, and the semilocal search for the defect's structures."]}}